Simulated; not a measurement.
{"formula": "InIrSe3", "space_group": "C2/m", "property": "spin–orbit splittings at the band edges", "method": {"name": "r²SCAN with spin–orbit coupling", "program": "dft", "known_error": "In our tests on 11 semiconductors with no atom heavier than tellurium, r²SCAN's split-off energies were typically 5% under the measured ones (in Carrier and Wei, arXiv:cond-mat/0403409), while its gaps are usually too narrow, and its spin splittings have had only one test against measurement (Sakano et al., arXiv:1205.3005)."}, "notes": ["The bands, and so the gap, were made self-consistent with spin–orbit coupling, with no atom moved.", "The crystal has an inversion, which with time reversal keeps every level twofold, so no band's spins are split.", "Coordinates of k are in the reciprocal axes of the conventional cell."], "values": {"r²SCAN_gap_without_the_coupling_eV": 0.62, "r²SCAN_gap_with_the_coupling_eV": 0.64, "valence_top_at": "zone-boundary point k = (0, 1, 0)", "conduction_bottom_at": "near k = (0.38, 0, −0.36)", "valence_spin_splitting_meV": 0, "valence_spin_splitting_coefficient_α_eV_Å": 0, "conduction_spin_splitting_meV": 0, "conduction_spin_splitting_coefficient_α_eV_Å": 0}, "structure": {"cell": {"a": 6.688, "b": 11.527, "c": 6.547, "beta": 113.22}, "sites": [["In", "4i", 0.137, 0, 0.3041], ["Ir", "4g", 0, 0.331, 0], ["Se", "4i", 0.2828, 0, 0.7694], ["Se", "8j", 0.2136, 0.303, 0.7634]], "relaxed_in": "r²SCAN", "starting_structure": "a calculated one from the Alexandria database"}, "ground_state": {"method": "r²SCAN", "program": "dft", "energy_above_hull_meV_per_atom": 39, "magnetic_order": "none"}, "notes_on_the_results": {"notes": ["Without the coupling, neither edge is a threefold level that lies clear of the other bands, so no split-off energy is given.", "The remaining notes are on the crystal's structure and ground state.", "At its size, the gap in r²SCAN is typically 20 to 40% too narrow, by our tests, and can be under half the real one."]}, "run_times": {"this_property": ["r²SCAN+SOC single point with band energies (10 atoms, 4×4×4 k-mesh, with a search for the band edges over many further k-points): 17 s on 16 vCPUs (AMD EPYC)."]}}